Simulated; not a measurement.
{"formula": "Mg2Sn", "space_group": "Pnma", "property": "plasma frequency and Fermi velocity", "method": {"name": "r²SCAN", "program": "The DFT code and BoltzTraP2 26.3.1", "known_error": "In our tests on 28 metals, its plasma frequencies missed the measured ones by 13% in the median and were mostly too high, most of all in the magnets Fe and FeSn, at 1.7 and 2.6 times the measured."}, "notes": ["BoltzTraP2 interpolated the bands from 858 irreducible k-points. The sums over the Fermi surface are at 300 K, without spin–orbit coupling. The plasma frequency is Drude's, unscreened. All electrons are taken to have one mean free path λ, which isn't calculated. Correlations that make electrons heavier are left out."], "values": {"plasma_frequency_eV": 3.1, "rms_fermi_velocity_1e5_m_per_s": 6.42, "resistivity_times_mean_free_path_1e-16_ohm_m2": 35.2, "lowest_plasma_frequency_eV": 2.71, "highest_plasma_frequency_eV": 3.31, "resistivity_times_mean_free_path_along_best_axis_1e-16_ohm_m2": 31.6, "resistivity_times_mean_free_path_along_worst_axis_1e-16_ohm_m2": 43.8}, "structure": {"cell": {"a": 7.506, "b": 4.467, "c": 8.504}, "sites": [["Mg", "4c", 0.0396, 0.25, 0.1675], ["Mg", "4c", 0.1345, 0.25, 0.5554], ["Sn", "4c", 0.249, 0.25, 0.8697]], "relaxed_in": "r²SCAN", "starting_structure": "a calculated one from the Alexandria database"}, "ground_state": {"method": "r²SCAN", "program": "dft", "energy_above_hull_meV_per_atom": 76, "magnetic_order": "none"}, "notes_on_the_results": {"notes": ["The plasma frequency is 3.31 eV along b, 3.24 along a and 2.71 along c, with a root mean square of 3.10. On their own k-mesh, these sums have 0.21 states per eV and atom at the Fermi level.", "The resistivity times λ is 31.6 × 10⁻¹⁶ Ω m² along b, 32.6 along a and 43.8 along c, with a harmonic mean of 35.2.", "The remaining notes are on the crystal's structure and ground state.", "The crystal lies 76 meV per atom above another structure of this formula, a measured one (COD 1537878) in space group Fm-3m."]}, "run_times": {"this_property": ["r²SCAN single point with band energies, 7 runs (12 atoms, 168 k-points): from 7 s (bands at 60 k-points) to 79 s (bands at 858 k-points) on 16 vCPUs, summing to 2.3 min.", "BoltzTraP2, band interpolation and Boltzmann transport, 4 runs (12 atoms, 9 bands): from 6 s (60 irreducible k-points) to 11 s (858 irreducible k-points) on 4 vCPUs (Intel Xeon), summing to 29 s.", "Together these used 39 vCPU-minutes."]}}